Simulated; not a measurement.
{"material": "amorphous SiO₂/largely crystalline HfO₂ with an oxide layer of 50% Li and 50% Sc", "family": "dipole layers between amorphous silica and largely crystalline hafnia", "design": {"dopant": "Sc", "codopant": "Li", "share": 50}, "added_cations_1e14_per_cm2": {"Li": 3.63, "Sc": 3.63}, "method": "Learned potentials made this structure. NEP89 quenched the two films, and PET-MAD relaxed them, and then, with every mass set to 25 u, melted the middle of the stack at 5000 K, held it at 3200 K for 4.5 ps, cooled it to 1400 K in 9 ps and then to 100 K, and relaxed it. r²SCAN at 500 eV (PAW, Γ point, dipole correction) then relaxed it for up to 12 steps, towards 0.12 eV/Å. Atoms tagged 0 stayed where the potentials put them, and those tagged 2 moved as one body. The undoped stacks' and crystalline oxides' values were calculated beforehand in the DFT code, with the same PAW files. A threshold shift is the vacuum step of a blank, which is the same stack with a layer of HfO₂, less this stack's.", "check_against_measurements": "This method missed its check: for six elements, differences between mean shifts were 0.32 V off, where 0.25 was allowed and predicting no change gives 0.44. That supports a large change's direction, and not its size. The other quantities are unchecked. No measured shift was compared for Li. Measured with Sc alone, in other stacks: −0.05 V for a whole film of its oxide, with fixed charge taken out (Adachi et al., ECS Transactions 11(4), 157, 2007).", "limits": "There is no silicon channel, gate metal or fixed charge, and the layer was put at the interface by hand. The potentials have no explicit long-range electrostatics. PET-MAD's energies favour large dipoles more than r²SCAN's do, so it probably exaggerates differences between layers. The slab's free faces can set its gap. The melt's height is fixed by an assumed volume for each oxide, which the added thickness mostly repeats.", "note": "This is one small glass. Its step scatters from glass to glass by 0.6 to 1.2 V, depending on the layer, so only the mean of many is a prediction. A state's shares are as the DFT code divides it among the atoms, and another division would give other shares.", "zero_of_the_shifts": "The blank only adds HfO₂ to HfO₂, which should shift nothing, yet its vacuum step lies 0.26 ± 0.05 V from that of the stack with no layer, for an unknown cause. So the zero of these shifts is unsure by about that much, and those from the blank were mostly more negative than the measured ones.", "threshold_shift_of_all_cells_V": {"mean": -0.654, "standard_error": 0.082, "cells": 128, "mean_from_the_stack_with_no_layer": -0.389}, "r2SCAN": {"vacuum_step_hafnia_less_silica_eV": -1.46, "slab_gap_eV": 4.56, "highest_filled_state_shares": {"Si": 0.0, "O": 0.95, "Hf": 0.04, "Li": 0.0, "Sc": 0.0}, "lowest_empty_state_shares": {"Si": 0.0, "O": 0.4, "Hf": 0.59, "Li": 0.0, "Sc": 0.0}, "threshold_shift_V": -0.373, "largest_force_left_eV_per_angstrom": 0.066, "dopants": {"Li": {"effective_coordination_number": 3.3, "oxygen_bond_angstrom": 1.951, "share_of_its_oxygens_on_Si": 0.69, "share_of_its_oxygens_on_Hf": 0.62}, "Sc": {"effective_coordination_number": 4.93, "oxygen_bond_angstrom": 2.056, "share_of_its_oxygens_on_Si": 0.4, "share_of_its_oxygens_on_Hf": 0.65}}, "Si_O_Si_bridges": 41, "oxygens_on_one_Si": 14, "O_O_bonds": 0}, "structure_from_the_learned_potentials": {"cell_angstrom": [10.5, 10.5, 28.0], "elements": "Si O O O O Si O Si O O O O O O O O Si O O O O Si Si O Si Si Si Si O O O O O O O O O Si O O O Si Si O O O Si O Si Si Si Si O O Si O O O O O O O Si Si O O Si Si O Si O O Hf O O O Hf O O Hf O Hf Hf Hf O O O Hf Hf Hf O O O O O O O O O O O Hf O Hf Hf O O O Hf Hf O Hf O Hf O O O O O Hf Hf O O O O O Hf O O O O Hf Hf O Hf O O O O O O O Hf Hf O Li O Sc O O O Li O Li Sc Li Sc O O Sc", "tags": "1111100110011010000000000111011101111111110010011001101101101011000000012121111111212112121212121221222211211111112122222122211122122111222212221111111111111111", "positions_angstrom": [[2.081, 7.96, 14.683], [7.069, 3.525, 10.414], [8.304, 9.56, 13.248], [3.249, 6.689, 11.507], [4.144, 10.42, 10.42], [8.188, 0.898, 6.74], [1.486, 5.811, 5.091], [2.651, 0.355, 10.901], [0.771, 5.901, 12.355], [5.612, 6.841, 7.087], [10.018, 4.666, 8.35], [4.495, 3.848, 10.153], [0.428, 4.067, 14.955], [2.063, 1.444, 7.711], [8.412, 8.957, 10.539], [3.98, 1.221, 5.762], [5.26, 0.381, 6.333], [0.76, 6.857, 7.406], [5.217, 0.581, 7.933], [10.128, 4.132, 5.844], [8.543, 2.496, 7.066], [6.962, 6.324, 7.886], [1.515, 7.2, 6.0], [6.756, 0.891, 5.928], [4.861, 9.972, 9.042], [1.992, 5.708, 11.264], [9.747, 1.38, 10.867], [5.545, 1.875, 13.378], [9.312, 0.175, 5.766], [2.429, 4.222, 11.754], [9.356, 2.806, 11.721], [5.152, 0.34, 13.652], [3.102, 7.544, 6.214], [1.82, 9.411, 15.378], [2.626, 1.963, 10.694], [3.514, 8.042, 13.89], [6.216, 9.381, 9.618], [9.467, 4.667, 15.307], [2.444, 10.39, 12.418], [1.664, 10.252, 9.783], [6.33, 5.6, 9.173], [7.764, 2.476, 11.365], [1.259, 4.335, 5.804], [4.125, 8.691, 8.349], [1.496, 5.734, 9.726], [7.865, 5.227, 7.02], [2.407, 1.551, 6.081], [8.989, 7.238, 12.216], [10.194, 6.807, 13.164], [0.943, 5.465, 8.227], [9.067, 4.085, 7.099], [7.7, 9.158, 9.085], [4.41, 2.621, 12.513], [0.387, 9.993, 7.63], [7.974, 8.503, 12.057], [6.539, 8.386, 15.985], [1.448, 0.438, 5.385], [10.42, 1.604, 9.402], [5.85, 5.418, 11.771], [7.754, 7.709, 8.319], [8.146, 1.119, 10.562], [8.077, 10.421, 8.085], [5.908, 4.647, 10.382], [3.527, 3.161, 11.26], [0.643, 8.482, 5.447], [5.111, 9.277, 6.008], [0.287, 9.986, 6.007], [4.492, 8.036, 6.892], [2.027, 2.975, 5.347], [0.948, 0.635, 8.631], [1.867, 4.512, 7.307], [10.463, 0.448, 11.901], [8.485, 9.725, 21.371], [9.418, 6.004, 14.363], [4.604, 9.718, 22.857], [8.87, 0.954, 17.104], [9.819, 7.969, 18.813], [9.173, 2.805, 19.12], [0.971, 4.138, 17.543], [4.733, 6.644, 12.851], [5.725, 2.572, 14.864], [4.487, 7.938, 18.778], [0.65, 0.964, 22.468], [4.75, 4.314, 15.449], [7.37, 0.976, 21.087], [6.528, 1.304, 18.052], [3.152, 2.897, 15.384], [5.901, 0.971, 22.481], [7.177, 6.576, 16.711], [3.242, 6.209, 21.377], [3.408, 9.738, 19.292], [1.795, 9.711, 22.895], [6.112, 3.819, 17.202], [4.604, 6.213, 22.858], [3.498, 6.106, 19.281], [1.796, 6.208, 22.895], [8.631, 6.206, 19.278], [7.049, 6.225, 22.909], [1.799, 2.71, 22.894], [1.181, 1.317, 17.652], [4.654, 4.468, 20.893], [0.652, 7.962, 22.472], [4.65, 0.966, 20.896], [0.651, 4.461, 22.471], [1.385, 2.62, 16.103], [8.61, 8.089, 17.225], [4.607, 2.72, 22.85], [6.986, 0.415, 15.634], [7.3, 2.251, 16.389], [9.911, 4.679, 18.686], [3.799, 0.564, 17.033], [4.724, 0.841, 18.723], [3.962, 2.737, 19.158], [10.024, 0.89, 18.698], [9.897, 0.976, 20.884], [0.611, 6.464, 18.616], [9.901, 7.97, 20.888], [4.654, 7.961, 20.899], [9.854, 9.725, 22.842], [5.901, 4.471, 22.483], [8.487, 6.224, 21.376], [0.663, 8.068, 13.663], [7.372, 7.973, 21.091], [7.05, 2.722, 22.903], [7.047, 9.722, 22.9], [8.614, 9.799, 19.229], [4.821, 4.527, 18.701], [5.885, 6.445, 18.224], [2.123, 0.961, 21.08], [9.856, 6.219, 22.85], [3.732, 4.882, 17.072], [8.485, 2.725, 21.372], [3.24, 9.712, 21.378], [8.956, 5.221, 16.792], [7.418, 9.834, 17.371], [1.816, 6.567, 15.441], [9.899, 4.473, 20.887], [2.128, 7.96, 21.087], [7.372, 4.478, 21.092], [2.124, 4.461, 21.081], [0.591, 1.406, 14.698], [9.858, 2.721, 22.844], [5.903, 7.968, 22.485], [3.24, 2.713, 21.373], [3.093, 7.952, 17.391], [3.989, 9.617, 12.881], [6.205, 5.767, 15.206], [2.226, 9.871, 17.379], [0.562, 9.5, 18.504], [6.975, 2.12, 12.703], [8.506, 3.362, 15.112], [4.094, 1.184, 15.377], [5.853, 9.401, 18.534], [1.964, 4.976, 14.12], [0.764, 10.333, 13.587], [9.887, 2.558, 13.739], [6.614, 9.488, 14.287], [3.89, 5.249, 13.942], [6.378, 8.128, 12.537], [2.146, 6.089, 17.397]]}, "structure_after_r2SCAN": {"cell_angstrom": [10.5, 10.5, 28.0], "elements": "Si O O O O Si O Si O O O O O O O O Si O O O O Si Si O Si Si Si Si O O O O O O O O O Si O O O Si Si O O O Si O Si Si Si Si O O Si O O O O O O O Si Si O O Si Si O Si O O Hf O O O Hf O O Hf O Hf Hf Hf O O O Hf Hf Hf O O O O O O O O O O O Hf O Hf Hf O O O Hf Hf O Hf O Hf O O O O O Hf Hf O O O O O Hf O O O O Hf Hf O Hf O O O O O O O Hf Hf O Li O Sc O O O Li O Li Sc Li Sc O O Sc", "tags": "1111100110011010000000000111011101111111110010011001101101101011000000012121111111212112121212121221222211211111112122222122211122122111222212221111111111111111", "positions_angstrom": [[2.321, 8.235, 14.584], [7.166, 3.621, 10.295], [8.533, 9.721, 13.179], [3.415, 6.795, 11.359], [4.168, 10.46, 10.413], [8.188, 0.898, 6.74], [1.486, 5.811, 5.091], [2.693, 0.46, 10.898], [0.985, 6.12, 12.334], [5.612, 6.841, 7.087], [10.018, 4.666, 8.35], [4.573, 3.918, 10.146], [0.722, 4.381, 14.846], [2.063, 1.444, 7.711], [8.503, 9.075, 10.468], [3.98, 1.221, 5.762], [5.26, 0.381, 6.333], [0.76, 6.857, 7.406], [5.217, 0.581, 7.933], [10.128, 4.132, 5.844], [8.543, 2.496, 7.066], [6.962, 6.324, 7.886], [1.515, 7.2, 6.0], [6.756, 0.891, 5.928], [4.861, 9.972, 9.042], [2.137, 5.822, 11.207], [9.843, 1.511, 10.83], [5.74, 2.093, 13.346], [9.312, 0.175, 5.766], [2.555, 4.354, 11.78], [9.494, 2.996, 11.581], [5.366, 0.559, 13.646], [3.102, 7.544, 6.214], [2.078, 9.679, 15.295], [2.716, 2.069, 10.69], [3.731, 8.276, 13.751], [6.222, 9.372, 9.614], [9.764, 4.954, 15.22], [2.553, 10.555, 12.434], [1.688, 10.319, 9.81], [6.305, 5.69, 9.181], [7.899, 2.642, 11.286], [1.259, 4.335, 5.804], [4.125, 8.691, 8.349], [1.547, 5.747, 9.705], [7.865, 5.227, 7.02], [2.407, 1.551, 6.081], [9.222, 7.424, 12.135], [10.427, 7.064, 13.108], [0.943, 5.465, 8.227], [9.067, 4.085, 7.099], [7.706, 9.162, 9.062], [4.539, 2.766, 12.515], [0.387, 9.993, 7.63], [8.167, 8.655, 12.011], [6.861, 8.676, 15.949], [1.448, 0.438, 5.385], [10.454, 1.671, 9.336], [5.996, 5.487, 11.767], [7.754, 7.709, 8.319], [8.241, 1.225, 10.579], [8.077, 10.421, 8.085], [5.979, 4.711, 10.38], [3.618, 3.259, 11.273], [0.643, 8.482, 5.447], [5.111, 9.277, 6.008], [0.287, 9.986, 6.007], [4.492, 8.036, 6.892], [2.027, 2.975, 5.347], [0.948, 0.635, 8.631], [1.867, 4.512, 7.307], [10.603, 0.645, 11.879], [8.953, 10.063, 21.247], [9.656, 6.325, 14.344], [5.072, 10.056, 22.733], [9.264, 1.296, 16.971], [10.224, 8.289, 18.681], [9.584, 3.122, 19.023], [1.354, 4.447, 17.431], [4.909, 6.874, 12.692], [5.986, 2.811, 14.809], [4.913, 8.261, 18.649], [1.118, 1.302, 22.344], [5.106, 4.615, 15.359], [7.838, 1.314, 20.964], [6.928, 1.597, 17.914], [3.45, 3.22, 15.303], [6.37, 1.309, 22.357], [7.564, 6.872, 16.602], [3.71, 6.548, 21.253], [3.824, 10.057, 19.166], [2.263, 10.05, 22.771], [6.496, 4.108, 17.105], [5.072, 6.551, 22.734], [3.919, 6.445, 19.162], [2.265, 6.547, 22.772], [9.051, 6.542, 19.16], [7.518, 6.563, 22.785], [2.268, 3.048, 22.77], [1.568, 1.612, 17.516], [5.122, 4.807, 20.769], [1.121, 8.3, 22.348], [5.119, 1.304, 20.772], [1.12, 4.8, 22.347], [1.691, 2.934, 15.988], [9.018, 8.395, 17.08], [5.076, 3.059, 22.726], [7.385, 0.676, 15.487], [7.651, 2.527, 16.247], [10.317, 4.996, 18.577], [4.202, 0.857, 16.921], [5.126, 1.158, 18.602], [4.375, 3.058, 19.049], [10.419, 1.208, 18.567], [10.365, 1.314, 20.76], [1.016, 6.782, 18.508], [10.37, 8.308, 20.764], [5.123, 8.299, 20.775], [10.323, 10.063, 22.718], [6.369, 4.81, 22.359], [8.956, 6.563, 21.253], [0.885, 8.323, 13.599], [7.841, 8.311, 20.967], [7.518, 3.061, 22.779], [7.515, 10.061, 22.776], [9.034, 10.122, 19.091], [5.236, 4.846, 18.582], [6.299, 6.752, 18.121], [2.592, 1.3, 20.956], [10.324, 6.558, 22.726], [4.123, 5.195, 16.975], [8.954, 3.064, 21.248], [3.708, 10.05, 21.254], [9.304, 5.461, 16.726], [7.817, 10.142, 17.257], [2.089, 6.862, 15.377], [10.367, 4.811, 20.763], [2.596, 8.298, 20.963], [7.84, 4.816, 20.968], [2.592, 4.799, 20.958], [0.846, 1.727, 14.594], [10.326, 3.059, 22.72], [6.371, 8.307, 22.362], [3.708, 3.051, 21.249], [3.526, 8.265, 17.251], [4.153, 9.9, 12.868], [6.558, 6.052, 15.135], [2.626, 10.161, 17.273], [0.972, 9.814, 18.39], [7.148, 2.362, 12.656], [8.799, 3.672, 14.961], [4.337, 1.51, 15.292], [6.274, 9.732, 18.45], [2.263, 5.259, 14.061], [0.887, 10.581, 13.597], [10.229, 2.919, 13.57], [6.848, 9.723, 14.24], [4.171, 5.538, 13.894], [6.592, 8.284, 12.498], [2.551, 6.413, 17.307]]}, "run_times": ["melt and quench of 2 cells with the learned potential PET-MAD, 64 runs (160 atoms): 2,253 to 5,041 s each on 4 vCPUs (AMD EPYC, Intel Xeon).", "r²SCAN relaxation, 128 runs (160 atoms): 98 to 742 s each on 16 vCPUs (AMD EPYC, Intel Xeon).", "HSE06 single point, 4 runs (160 atoms): 437 to 565 s each on 16 vCPUs (AMD EPYC)."]}